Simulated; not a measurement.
{"formula": "Au3SiBi", "space_group": "Pmn2_1", "property": "band gap", "method": {"name": "HSE06, without phonons or spin–orbit coupling, but for the values that name the coupling", "program": "dft", "known_error": "In our tests HSE06 closed several narrow gaps, of up to 0.3 eV, and an optical one of 0.75 eV. A zero can also be false where the real crystal has a lower symmetry."}, "values": {"band_gap_eV": 0.0, "band_gap_with_spin_orbit_eV": 0.0}, "structure": {"cell": {"a": 5.771, "b": 6.083, "c": 6.193}, "sites": [["Au", "2a", 0, 0.0821, 0], ["Au", "4b", 0.245, 0.5378, 0.4032], ["Si", "2a", 0, 0.7097, 0.1162], ["Bi", "2a", 0, 0.118, 0.5081]], "relaxed_in": "r²SCAN", "starting_structure": "a calculated one from the Alexandria database"}, "ground_state": {"method": "r²SCAN", "program": "dft", "energy_above_hull_meV_per_atom": 55, "band_gap_eV": 0.0, "band_gap_with_spin_orbit_eV": 0.0, "magnetic_order": "none"}, "notes_on_the_results": {"notes": ["When HSE06 is made self-consistent with spin–orbit coupling, there is still no gap."]}, "run_times": {"this_property": ["HSE06 single point with band energies (10 atoms, 90 k-points, bands at 6 k-points): 42 s on 16 vCPUs (Intel Xeon).", "r²SCAN+SOC single point with band energies (10 atoms, 128 k-points, with a search for the band edges over many further k-points): 40 s on 16 vCPUs (Intel Xeon).", "HSE06+SOC single point with band energies (10 atoms, 90 k-points, bands at 4 k-points): 6.9 min on 32 vCPUs (Intel Xeon).", "Together these used 4.0 vCPU-hours."]}}